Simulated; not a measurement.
{"defect": "interstitial N", "place": "1.2 Å from the electrode's outer plane at interface 1", "stack": "amorphous HfO₂ between TiN(001) electrodes with 5.2 more O per nm²", "series": ["Interstitial N, in a stack of amorphous HfO₂ between TiN(001) electrodes with 5.2 more O per nm², by its depth", "Interstitials at interface 1, in a stack of amorphous HfO₂ between TiN(001) electrodes with 5.2 more O per nm², by the element", "Interstitial N at the interface, for amorphous HfO₂ between electrodes, by the electrode"], "model": "The clean cell has 301 atoms and an area of 116 Å², with sides of 10.8 and 10.8 Å. It repeats the electrode and the oxide with no vacuum, so it's a shorted capacitor with two interfaces, whose outer planes of metal are 20.0 Å apart. The electrode is 5 atomic planes of rock-salt TiN(001). It has r²SCAN's lattice. The oxide has 6 O atoms beyond its formula for each interface. So thin a glass lies partly in layers along the electrodes. In r²SCAN this glass's bands lie about 0.3 eV higher in its middle than near its faces, which a charged defect feels, and which the given edges average out. The learned potential PET-MAD melted the oxide and cooled it over 19 ps to its bulk's density, with springs that kept the electrode whole and the layers from mixing. r²SCAN took the lowest of 3 such stacks, tried 14 local disturbances on it (none of the last round lowered it by over 0.06 eV), and relaxed its atoms and period. It is one model, and a real interface has many structures. A barrier comes from a straight line through the oxide's inner potentials, extended towards the metal, though in a glass they can bend. ", "method": "Plane-wave PAW DFT, with waves that fade out about a cutoff of 510 eV and end at 561, a shifted 2×2×1 k-mesh and 0.2 eV of Gaussian smearing, extrapolated to none. The meta-GGA r²SCAN relaxed all the atoms. The screened hybrid HSE06, the meta-GGA LAK and the GGA PBEsol are single points on its structures. Each functional's last run had a search for lower electronic states, and a free spin unless a note says otherwise. A hybrid gives the oxide the widest gap of these, and is the least suited to the metal. The learned potential PET-MAD tried it in 14 voids of this region, and relaxed 30 more starts around the best. r²SCAN relaxed 4 of the resulting forms. Before r²SCAN's lowest form was chosen, another learned potential relaxed 64 distortions of the best so far, and r²SCAN relaxed 2 of the new forms that it gave. The lattice is the clean stack's. Every formation energy includes r²SCAN's step to a 4×4×1 mesh, which is +0.02 eV. The oxide's band edges are its bulk's in the same functional, lined up by the potential at its inner atoms. A glass's lie in the tails of its bands. The cell is neutral, so any charge on the defect comes from the electrodes, whose Fermi level sets it. Every value is for this cell's 8.6 × 10¹³ defects per cm², with no correction to a lone defect. Inside the oxide that density favours smaller charges, lowers a positive defect's levels and raises a negative one's. No value has vibrations or temperature.", "known_errors": "Against 10 measured barriers for electrons, in stacks with stoichiometric interfaces, HSE06 was 1.34 eV off on average (42% of their size), mostly too low. That failed our check, as it did no better between like cases than predicting no change. Against 8 measured barriers for electrons, in stacks with oxidised interfaces, HSE06 was 0.80 eV off on average (25% of their size), mostly too low. That failed our check, as it did no better between like cases than predicting no change. A defect's shift of the barrier had the measured sign in 9 of 9 cases in HSE06, as a median over sites, though 7 of those medians were under 0.1 eV. No formation energy or size of a shift was checked. Where this model's barriers differ from a real gate's, a defect inside the oxide can take another charge there, and its energy differs by about its charge times that. In r²SCAN, doubling the cell's area (at one k-point) lowered the formation energies of charged defects inside the oxide by 0.07 to 0.21 eV in HfO₂ (four cases, averaging 3.5% of their mean size) and by 0.4 to 0.5 eV in SiO₂ (three, 23%). It moved two in amorphous Al₂O₃ by −0.1 and +0.7 eV, the second of which had rebuilt the small cell's glass, and two at an interface by up to 0.06 eV. A harder search, from other random starts, agreed within 0.02 eV in 22 of 23 sampled cases, and lowered one O vacancy in a glass by 1.4 eV (23%). Both used only PET-MAD. Further starts from another learned potential lowered 5 of 50 cases by over 0.1 eV, by a median of 0.4 eV (19%) and up to 4.8, and the method says whether this case had those. No search annealed, so a lower form can still be missed, above all in a glass.", "notes": ["In r²SCAN Ti124 has left its site, in the electrode's outer plane at interface 1, for a place 2.1 Å away and 1.9 Å from the electrode's outer plane at interface 1. So the values are of the defect together with that rearrangement.", "In r²SCAN the bonding also changed over 5 Å from the defect (Hf211–O253), which is particular to this model, and the bands' shifts include that dipole.", "The barrier's shift is this form's, and not the defect's in general. In r²SCAN another form, in which no atom has left its site, is 0.35 eV higher, and at this cell's density shifts it by +0.19 eV instead of −0.07."], "conventions": "A formation energy exchanges atoms with N₂ molecules. Edges and peaks count from the Fermi level, and the near atoms' places from the defect, with z rising through the oxide from interface 1 to 2. The barrier runs from the Fermi level to the oxide's conduction edge. The bands' shift fades towards a far electrode because the two are shorted. The barrier's shift follows that of the bands back to the nearer interface, and a positive one raises the electrode's effective work function. A peak is one in the density of Kohn–Sham states on the oxide's atoms near the defect, between −5 and +2.8 eV, and isn't a charge transition level. An orbital of both spins that lay wholly on those atoms would count as two states.", "formation_energy_eV": {"HSE06": 1.41, "LAK": 1.35, "r²SCAN": 1.24, "PBEsol": 1.09}, "shift_of_that_barrier_eV": {"HSE06": -0.1, "LAK": -0.07, "r²SCAN": -0.07, "PBEsol": -0.05}, "agreement_of_the_functionals": {"formation_energy": "the same sign in all, with a spread of 0.32 eV, or 25% of its mean size", "shift_of_the_barrier": "the same sign in all, with a spread of 0.05 eV, or 69% of its mean size"}, "relaxed_structure": {"r²SCAN": {"bonds_angstrom": {"N302": {"N120": 1.38, "Ti128": 1.99, "Ti124": 2.04, "Hf201": 2.28}}, "new_bonds_between_host_atoms_angstrom": {"Ti124–O216": 1.82, "Hf176–O223": 2.4, "Hf176–O292": 2.11}, "broken_bonds_angstrom": {"N90–Ti124": 4.27, "N112–Ti124": 4.08, "N113–Ti124": 3.25, "N120–Ti124": 3.18, "Hf176–O216": 3.41, "Hf211–O253": 2.9}, "largest_move_of_a_host_atom_angstrom": {"within 5 Å": 2.12, "beyond": 0.52}, "near_atoms_angstrom": {"N302": [0.0, 0.0, 0.0], "N120": [0.68, -0.31, -1.16], "Ti128": [-1.5, -0.81, -1.03], "Ti124": [-0.99, 1.63, 0.73], "Hf201": [-0.22, -1.23, 1.91], "O192": [-2.02, -1.34, 0.89], "O132": [0.56, 2.33, 1.19], "N121": [-1.96, 1.39, -1.2], "O216": [-1.21, 0.73, 2.29], "O230": [1.23, -2.32, 0.73], "Ti110": [1.17, -2.39, -1.23], "O291": [2.93, 0.19, 0.74], "Ti123": [2.83, 0.33, -1.11], "N108": [-0.99, -2.75, -1.35], "O268": [1.51, -0.64, 2.81], "Ti100": [0.63, -0.16, -3.25], "N112": [2.51, 2.29, -1.26]}}}, "other_minima_without_the_electronic_search": {"r²SCAN": [{"eV_higher": 0.35, "bonded_to": "two Ti, one Hf and one N"}, {"eV_higher": 0.9, "bonded_to": "two Ti, one Hf and one N"}, {"eV_higher": 1.32, "bonded_to": "three Ti and one N"}]}, "electrons": {"HSE06": {"those_edges_as_the_layer_of_defects_shifts_them_eV": {"valence": -2.9, "conduction": 2.66}, "peaks_that_it_adds_in_that_gap": [{"state": "filled", "states_on_the_near_atoms": 1.0, "mostly_on": ["N302"]}], "bader_electrons_gained_by_the_electrode": -1.31, "bader_charges": {"N302": -0.95, "N120": -1.1, "Ti128": 2.07, "Ti124": 2.27, "Hf201": 2.71}, "their_changes_from_the_clean_stack": {"N120": 0.64, "Ti128": -0.04, "Ti124": 0.14, "Hf201": 0.0}, "spin_on_the_near_atoms_muB": 0.0, "shift_of_the_oxide's_bands_eV_by_distance_from_that_interface": {"4 Å": -0.11, "7 Å": -0.08, "10 Å": -0.05, "13 Å": -0.04, "16 Å": -0.01}}, "LAK": {"those_edges_as_the_layer_of_defects_shifts_them_eV": {"valence": -2.24, "conduction": 2.34}, "peaks_that_it_adds_in_that_gap": [{"eV": -1.58, "state": "filled", "states_on_the_near_atoms": 0.9, "mostly_on": ["N302"]}], "bader_electrons_gained_by_the_electrode": -1.29, "bader_charges": {"N302": -0.95, "N120": -1.1, "Ti128": 2.07, "Ti124": 2.25, "Hf201": 2.72}, "their_changes_from_the_clean_stack": {"N120": 0.65, "Ti128": -0.04, "Ti124": 0.12, "Hf201": 0.0}, "spin_on_the_near_atoms_muB": 0.0, "shift_of_the_oxide's_bands_eV_by_distance_from_that_interface": {"4 Å": -0.08, "7 Å": -0.06, "10 Å": -0.03, "13 Å": -0.03, "16 Å": -0.01}}, "r²SCAN": {"those_edges_as_the_layer_of_defects_shifts_them_eV": {"conduction": 2.29}, "peaks_that_it_adds_in_that_gap": [{"eV": -1.73, "state": "filled", "states_on_the_near_atoms": 0.9, "mostly_on": ["N302", "O192"]}], "bader_electrons_gained_by_the_electrode": -1.26, "bader_charges": {"N302": -0.92, "N120": -1.06, "Ti128": 2.01, "Ti124": 2.2, "Hf201": 2.67}, "their_changes_from_the_clean_stack": {"N120": 0.63, "Ti128": -0.04, "Ti124": 0.13, "Hf201": 0.0}, "spin_on_the_near_atoms_muB": 0.0, "shift_of_the_oxide's_bands_eV_by_distance_from_that_interface": {"4 Å": -0.09, "7 Å": -0.06, "10 Å": -0.03, "13 Å": -0.03, "16 Å": -0.01}}, "PBEsol": {"those_edges_as_the_layer_of_defects_shifts_them_eV": {"valence": -1.88, "conduction": 2.01}, "peaks_that_it_adds_in_that_gap": [{"eV": -1.54, "state": "filled", "states_on_the_near_atoms": 0.8, "mostly_on": ["N302", "O192"]}], "bader_electrons_gained_by_the_electrode": -1.22, "bader_charges": {"N302": -0.87, "N120": -1.0, "Ti128": 1.9, "Hf201": 2.55}, "their_changes_from_the_clean_stack": {"N120": 0.6, "Ti128": -0.04, "Ti124": 0.13, "Hf201": -0.01}, "spin_on_the_near_atoms_muB": 0.0, "shift_of_the_oxide's_bands_eV_by_distance_from_that_interface": {"4 Å": -0.07, "7 Å": -0.05, "10 Å": -0.02, "13 Å": -0.02, "16 Å": -0.01}}}, "run_times": ["survey of an interstitial's places with the learned potential PET-MAD (302 atoms): 150 s on 16 vCPUs (AMD EPYC).", "search of the defect's forms with the learned potential PET-MAD (302 atoms): 434 s on 16 vCPUs (AMD EPYC).", "relaxation with r²SCAN, 8 runs (301 to 302 atoms): 154 to 674 s each on 16 vCPUs (AMD EPYC).", "single point with r²SCAN, 4 runs (301 to 302 atoms): 286 to 1,046 s each on 32 vCPUs (AMD EPYC).", "relaxations with a learned potential, and not DFT (302 atoms): 15 s on one shared H100.", "single point with HSE06 (301 atoms): 254 s on one H200.", "single point with HSE06 (302 atoms): 261 s on one H100.", "single point with LAK, 2 runs (301 to 302 atoms): 704 to 1,815 s each on 32 vCPUs (AMD EPYC).", "single point with PBEsol, 2 runs (301 to 302 atoms): 631 to 857 s each on 32 vCPUs (AMD EPYC)."]}